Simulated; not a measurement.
{"formula": "GdNi2Ga3", "space_group": "P6/mmm", "property": "plasma frequency and Fermi velocity", "method": {"name": "r²SCAN", "program": "The DFT code and BoltzTraP2 26.3.1", "known_error": "In our tests on 28 metals, its plasma frequencies missed the measured ones by 13% in the median and were mostly too high, most of all in the magnets Fe and FeSn, at 1.7 and 2.6 times the measured."}, "notes": ["BoltzTraP2 interpolated the bands from 3315 irreducible k-points. The sums over the Fermi surface are at 300 K, without spin–orbit coupling, averaged over magnetic domains. The plasma frequency is Drude's, unscreened. All electrons are taken to have one mean free path λ, which isn't calculated. Correlations that make electrons heavier are left out.", "These are the figures of the magnetic order that is given, and can change much with that order.", "The remaining notes are on the crystal's structure and ground state.", "r²SCAN can choose the wrong magnetic order in a metal."], "values": {"plasma_frequency_eV": 4.58, "rms_fermi_velocity_1e5_m_per_s": 5.23, "resistivity_times_mean_free_path_1e-16_ohm_m2": 13.2, "lowest_plasma_frequency_eV": 4.42, "highest_plasma_frequency_eV": 4.88, "resistivity_times_mean_free_path_along_best_axis_1e-16_ohm_m2": 12.2, "resistivity_times_mean_free_path_along_worst_axis_1e-16_ohm_m2": 13.8}, "structure": {"cell": {"a": 5.206, "c": 3.97}, "sites": [["Gd", "1a", 0, 0, 0], ["Ni", "2c", "1/3", "2/3", 0], ["Ga", "3g", 0.5, 0, 0.5]], "relaxed_in": "r²SCAN", "starting_structure": "a calculated one from the Open Quantum Materials Database"}, "ground_state": {"method": "r²SCAN", "program": "dft", "energy_above_hull_meV_per_atom": 8, "magnetic_order": "antiferromagnetic"}, "notes_on_the_results": {"notes": ["The plasma frequency is 4.42 eV in the ab plane and 4.88 along c, with a root mean square of 4.58. On their own k-mesh, these sums have 0.46 states per eV and atom at the Fermi level.", "The resistivity times λ is 13.8 × 10⁻¹⁶ Ω m² in the ab plane and 12.2 along c, with a harmonic mean of 13.2."]}, "run_times": {"this_property": ["r²SCAN single point with band energies, 16 runs (12 atoms, 650 k-points, spin-polarised): from 27 s (bands at 80 k-points) to 94 s (bands at 553 k-points) on 16 vCPUs, summing to 16 min.", "BoltzTraP2, band interpolation and Boltzmann transport, 4 runs (12 atoms, 14 bands): from 10 s (80 irreducible k-points) to 21 s (1,260 irreducible k-points) on 4 vCPUs (AMD EPYC), summing to 53 s.", "BoltzTraP2, band interpolation and Boltzmann transport (12 atoms, 14 bands, 3,315 irreducible k-points): 54 s on 32 vCPUs (AMD EPYC).", "Together these used 4.8 vCPU-hours."]}}